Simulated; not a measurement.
{"formula": "CrIrGa2", "space_group": "Fm-3m", "property": "Mössbauer parameters", "of": {"nucleus": "193Ir"}, "method": {"name": "r²SCAN", "program": "dft", "known_error": "In our tests its isomer shifts missed 7 measured ones by 0.12 mm/s on average, of a range of 2.5, but none was in an alloy."}, "notes": ["The parameters are for atoms at rest. They are calculated with harder PAW data than usual. Velocities are for the γ ray of 73 keV.", "The hyperfine field rests on the calculated magnetic order, leaves out its orbital and dipolar parts, which can be as large, and isn't given as a value. It has hardly been tested at this nucleus, and may be several times off.", "The isomer shift is against Ir metal, from the density at the nucleus by a straight line that is fitted to the measured shifts of 7 sites. So few sites make the known error itself unsure, and five of them are complex ions, which we calculated in salts of our own choice.", "The values leave out spin–orbit coupling.", "The remaining notes are on the crystal's structure and ground state.", "r²SCAN puts the magnetic metals Cr, Fe and Co too low in energy beside many of their compounds, so one that has been made can seem unstable, most of all where that element is among its competing phases.", "r²SCAN can give a metal moments that are too large, or that the real one lacks, and can choose the wrong order."], "structure": {"cell": {"a": 6.081}, "sites": [["Cr", "4a", 0, 0, 0], ["Ir", "4b", 0.5, 0.5, 0.5], ["Ga", "8c", 0.25, 0.25, 0.25]], "relaxed_in": "r²SCAN", "starting_structure": "a calculated one from the Alexandria database"}, "values": {"sites": {"Ir": {"isomer_shift_mm_per_s": -0.52, "quadrupole_splitting_mm_per_s": 0, "contact_hyperfine_field_T": null}}}, "ground_state": {"method": "r²SCAN", "program": "dft", "energy_above_hull_meV_per_atom": 34, "magnetic_order": "ferromagnetic"}, "notes_on_the_results": {"notes": ["At Ir the calculation gives a contact hyperfine field of −123.3 T, counted as positive along the crystal's net spin moment.", "By Löwdin's projections, Ir's d orbitals hold 8.13 electrons. These counts move charge from anions to cations, so they compare only between sites with like neighbours, and to about 0.03 electron."]}, "run_times": {"this_property": ["r²SCAN single point with electric field gradients (4 atoms, 26×26×26 k-mesh, spin-polarised, 800 eV cutoff): 62 s on 16 vCPUs (AMD EPYC).", "r²SCAN single point with electric field gradients (4 atoms, 19×19×19 k-mesh, spin-polarised, 800 eV cutoff): 2.0 min on 4 vCPUs (Intel Xeon).", "r²SCAN single point (4 atoms, 16×16×16 k-mesh, spin-polarised): 54 s on 4 vCPUs (Intel Xeon).", "Together these used 28 vCPU-minutes."]}}